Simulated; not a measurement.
{"formula": "AgFeO2", "space_group": "P6_3/mmc", "property": "lattice thermal conductivity", "of": {"temperature_K": 600}, "method": {"name": "the phonons' Boltzmann equation with three-phonon, four-phonon and isotope scattering but none by spins, and wave-like tunnelling between branches, on forces from r²SCAN+U", "program": "The DFT code, phono3py 4.13 and FourPhonon 1.3, with our own scripts for the force constants", "known_error": "In our test of r²SCAN near 300 K on 7 crystals with such strongly damped phonons, it was typically a factor of 1.4 from the measured value, and mostly too low. None of those was a metal or a magnet, or held hydrogen."}, "notes": ["The conductivity is a mean over directions, for the perfect lattice as it is at 0 K, whether or not that survives to this temperature.", "The force constants were fitted to the forces in 20 randomly displaced supercells, with Born charges found by perturbation theory with PBEsol+U, on the crystal as relaxed in that, with a U of 3.5 eV on Fe.", "The strongest bonds set the cubic forces' share, which says little of a loosely held atom.", "The carriers' medians are weighted by the heat that each mode carries, and that of the free path needn't be the product of the other two. These medians follow whichever modes still carry the heat, so more scattering can raise them.", "Branches are counted from the lowest at each wavevector.", "The phonons' mesh has 1,445 wavevectors, and a listed mode's share of the heat is that of all its equivalent wavevectors together. The modes nearest Γ also stand for the longer waves that the mesh misses, so their shares, and those of the lowest frequencies, depend on the mesh. The four-phonon rates are sampled at random, so the lifetime and share of a mode that is scattered mostly that way can be far off.", "Tunnelling between branches is in the conductivity, and is left out of the shares of the heat and of the medians.", "The heat capacity and the diffusivity too are the vibrations' alone.", "Wavevectors q are in the reciprocal axes of the conventional cell.", "The remaining notes are on the crystal's structure and ground state.", "In our tests on oxides, the gap in r²SCAN with a U missed measured ones by 0.5 eV on average, and was about as often too wide as too narrow.", "r²SCAN+U can choose the wrong magnetic order, or give one to a crystal that really has none."], "caution": "Some of these results are doubtful; see the notes after them.", "structure": {"cell": {"a": 3.043, "c": 12.448}, "sites": [["Ag", "2c", "1/3", "2/3", 0.25], ["Fe", "2a", 0, 0, 0], ["O", "4f", "1/3", "2/3", 0.0823]], "relaxed_in": "r²SCAN+U (U = 2.5 eV on Fe)", "starting_structure": "a calculated one from the Materials Project"}, "values": {"conductivity_W_per_m_K": 8.9, "conductivity_by_axis_W_per_m_K": {"a": 7.8, "b": 7.8, "c": 11}, "isotopically_pure_conductivity_W_per_m_K": 9.0, "conductivity_in_100_nm_grains_W_per_m_K": 6.7, "conductivity_by_axis_within_one_100_nm_grain_W_per_m_K": {"a": 6.2, "b": 6.2, "c": 7.6}, "frequency_below_which_heat_is_carried_in_100_nm_grains_cm-1": {"50%": 117, "90%": 284}, "percent_of_heat_by_the_lowest_three_branches_in_100_nm_grains": 23, "lattice_thermal_diffusivity_mm2_per_s": 2.9, "isochoric_heat_capacity_MJ_per_m3_K": 3.13, "heat_carriers": {"median_free_path_nm": 22, "median_speed_km_per_s": 3.7, "median_lifetime_ps": 5.1, "percent_of_heat_capacity_that_carries_half_the_heat": 1.9}, "frequency_below_which_heat_is_carried_cm-1": {"50%": 94, "90%": 257}, "percent_of_heat_by_frequency_cm-1": {"0 to 50": 33, "50 to 100": 19, "100 to 150": 24, "150 to 200": 8, "200 to 250": 5, "250 to 300": 4, "300 to 350": 2, "over 350": 4}, "percent_of_heat_by_branch": {"1": 12, "2": 12, "3": 7, "4": 8, "5": 8, "6": 11, "7 to 24": 42}, "modes_that_carry_the_most_heat": [{"branch": 4, "at": "q = (1/17, 0, 1/5)", "equivalent_wavevectors": 12, "frequency_cm-1": 48, "speed_km_per_s": 5.5, "lifetime_ps": 23, "percent_of_heat": 4.3}, {"branch": 2, "at": "q = (1/17, 0, 1/5)", "equivalent_wavevectors": 12, "frequency_cm-1": 35, "speed_km_per_s": 3.5, "lifetime_ps": 42, "percent_of_heat": 3.2}, {"branch": 2, "at": "q = (1/17, 1/17, 1/5)", "equivalent_wavevectors": 12, "frequency_cm-1": 42, "speed_km_per_s": 5.0, "lifetime_ps": 23, "percent_of_heat": 2.9}, {"branch": 1, "at": "q = (1/17, 0, 0)", "equivalent_wavevectors": 6, "frequency_cm-1": 12, "speed_km_per_s": 1.6, "lifetime_ps": 240, "percent_of_heat": 2.4}, {"branch": 5, "at": "q = (0, 0, 1/5)", "equivalent_wavevectors": 2, "frequency_cm-1": 42, "speed_km_per_s": 7.8, "lifetime_ps": 40, "percent_of_heat": 2.3}, {"branch": 2, "at": "q = (2/17, 0, 1/5)", "equivalent_wavevectors": 12, "frequency_cm-1": 44, "speed_km_per_s": 5.0, "lifetime_ps": 16, "percent_of_heat": 1.9}, {"branch": 3, "at": "q = (1/17, 0, 2/5)", "equivalent_wavevectors": 12, "frequency_cm-1": 42, "speed_km_per_s": 3.7, "lifetime_ps": 28, "percent_of_heat": 1.9}, {"branch": 1, "at": "q = (2/17, 1/17, 1/5)", "equivalent_wavevectors": 24, "frequency_cm-1": 49, "speed_km_per_s": 4.4, "lifetime_ps": 11, "percent_of_heat": 1.9}], "heat_capacity_weighted_anharmonic_linewidth_percent_of_frequency": 4.3, "cubic_forces_at_classical_thermal_displacements_percent_of_harmonic": 25, "four_phonon_percent_of_heat_carrying_phonons_scattering": 20, "tunnelling_percent_of_conductivity": 3}, "ground_state": {"method": "r²SCAN+U", "program": "dft", "energy_above_hull_meV_per_atom": 0, "magnetic_order": "antiferromagnetic"}, "notes_on_the_results": {"notes": ["The forces are those of the antiferromagnetic state that was calculated, at 0 K. Its spins then have less symmetry than the crystal, so the fit averages the force constants over their domains, and misses the harmonic forces by 3.1%. Heat that the spins carry is left out, and so is their scattering of phonons. That scattering would lower the lattice's part, above all where the spins are disordered. In our test at 300 K, MnF₂, MnO and MnTe, and NiO and Fe₂O₃ with a U, came out at 0.7 to 1.4 times their measured conductivities, but Cr₂O₃ at 3.4 times.", "The conductivity would be 49% higher without four-phonon scattering, and unchanged in the relaxation-time approximation. The rise without four-phonon scattering is more than those collisions' share suggests, partly since it rests on modes with little other scattering, which are sampled coarsely.", "Our own correction for the longest sound waves, which phono3py's mesh samples poorly, gives 6% of the conductivity.", "The grains' walls are taken to scatter every phonon. The conductivity in grains includes 0.31 W/(m K) of tunnelling, which was calculated again with the walls' scattering added to the modes' widths. The values by axis within one grain include tunnelling.", "Tunnelling isn't calculated again for the mean values without four-phonon scattering and with one isotope of each element, but is held at 0.31 W/(m K).", "By the fitted force constants, the lowest optical mode at Γ is 34 cm⁻¹, moving the atoms mostly perpendicular to c, with 65% of its kinetic energy on Fe and 35% on O; and the lowest mode of the waves that double the cell, at A, is 18 cm⁻¹, moving the atoms mostly perpendicular to c, with 43% of its kinetic energy on Ag, 37% on Fe and 21% on O. Under 40 cm⁻¹ the fit can be off by tens of cm⁻¹, and can hide a weak instability. A mode can be low because its atoms are heavy, so these shares needn't show which atom is held most loosely.", "At 600 K its phonons are strongly damped. Heat then also shifts their frequencies, which is left out, and can change the value by a third or more.", "A separate calculation of its harmonic spectrum, by frozen waves, found no imaginary mode at its own wavevectors.", "The remaining notes are on the crystal's structure and ground state.", "In its magnetic order, a distortion strains the crystal by up to 0.2%, which is averaged out in the structure that is given."]}, "run_times": {"this_property": ["Drawing of randomly displaced supercells: 1 s on 4 vCPUs (AMD EPYC).", "r²SCAN+U single point, 24 runs (spin-polarised): from 52 s (96 atoms, 2×2×2 k-mesh) to 3.1 min (160 atoms, 2×2×2 k-mesh) on 16 vCPUs, summing to 51 min.", "PBEsol+U single point (32 atoms, 24 k-points, spin-polarised): 43 s on 4 vCPUs (AMD EPYC).", "PBEsol+U single point (32 atoms, 108 k-points, spin-polarised): 21 s on 16 vCPUs (AMD EPYC).", "PBEsol+U relaxation (32 atoms, 24 k-points, spin-polarised, 5 steps): 18 s on 16 vCPUs (AMD EPYC).", "PBEsol+U single point with band energies, 2 runs (32 atoms, 108 k-points, spin-polarised): 30 s (bands at 18 k-points) and 40 s (bands at 58 k-points) on 16 vCPUs (AMD EPYC).", "PBEsol+U DFPT permittivity and Born charges with their ground state (32 atoms, 72 k-points, further k-points of its own for the field's response, spin-polarised): 3.5 min on 16 vCPUs (AMD EPYC).", "phono3py and FourPhonon, phonon Boltzmann transport with three-phonon scattering and randomly sampled four-phonon processes, after a fit of force constants to given forces (8 atoms, 1,445 three-phonon q-points): 6.1 min on 16 vCPUs (AMD EPYC).", "Together these used 17 vCPU-hours."]}}